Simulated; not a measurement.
{"material": "amorphous InLaO₃ on GaN", "family": "amorphous insulators on GaN and silicon carbide", "design": {"channel": "GaN", "host": "La", "guest": "In", "share": 0.5, "nitrogen": 0}, "what": "one cell of amorphous InLaO₃", "formula": "In20La20O60", "method": "Quenched from the melt with the learned potential PET-MAD, which also gave the vibrations, and relaxed with its cell in r²SCAN (our DFT code). The gap with vibrations is from one snapshot, so its difference from the gap at rest is noisy. A gap is at Γ. It passes over one filled level for every 20 anions, and up to as many empty ones that are spread over fewer than ten atoms. The optical permittivity is from r²SCAN in VASP.", "check_against_measurements": {"summary": "Barriers for holes were compared with 18 photoemission values from three groups, mostly of simple oxides on GaN. A change of insulator within one group's values was 0.63 eV off, against 1.03 eV for predicting no change, but among the metal oxides alone it was hardly better than predicting no change. Barriers for electrons failed the same check (1.6 eV off, no better than no change), and oxynitrides, the interface's own dipole and the other properties are unchecked.", "properties": {"barrier for holes": {"bar": "missed, with an error in a change of 0.63 eV, where 0.5 was allowed and predicting no change gives 1.03", "least_change_taken_as_resolved": "0.65 eV"}}, "failed": {"barrier for electrons": "an error in a change of 1.63 eV, against a bar of 0.50 and 1.60 for predicting no change"}}, "known_limit": "Against 12 measured cases on GaN and SiC, ten of this method's conduction edges were within about 0.8 eV, as often high as low. MgO's was about 3 eV too low, and that of an oxide of Al and Ti 1.5 eV too high. So a change in the barrier for electrons between insulators was no better than predicting none.", "caveats": ["By our own rule, a cell is partly crystallised if its cations' strongest Bragg peak is over half a perfect crystal's. Glassy ones have 0.15 to 0.4 of it, and some lie between.", "The hybrid's gaps of these glasses can miss those of real films by about 2 eV either way. Silica's is 9.9 eV against a measured 8.9 (Afanas'ev and Stesmans, 2000), and MgO's barriers on GaN are 2.3 eV for holes and 0.1 for electrons, against a measured 1.2 and 2.8 (Supardan and colleagues, 2019)."], "quench_ps": 14.1, "partly_crystallised": false, "density_g_cm3": 6.395, "optical_permittivity_zz": 4.23, "gap_ev": {"r2scan": 2.574, "hse06": 3.52, "dielectric_dependent_pbe0": 4.131, "dielectric_dependent_pbe0_with_vibrations": 3.814}, "cations": {"In": {"anions_around": 5.1, "median_bond_angstrom": 2.142}, "La": {"anions_around": 6.9, "median_bond_angstrom": 2.5}}, "largest_force_left_ev_angstrom": 0.028, "structure_from_learned_potential": {"lattice_angstrom": [[11.645, 0.0, 0.0], [0.0, 11.645, 0.0], [0.0, 0.0, 11.645]], "sites_fractional": [["In", 0.7012, 0.3055, 0.4744], ["O", 0.6507, 0.5982, 0.9371], ["O", 0.69, 0.6305, 0.6002], ["La", 0.1431, 0.6746, 0.4732], ["In", 0.9784, 0.955, 0.5213], ["La", 0.5525, 0.476, 0.2578], ["La", 0.4964, 0.638, 0.514], ["In", 0.0006, 0.6489, 0.7453], ["O", 0.9728, 0.5918, 0.5764], ["O", 0.2721, 0.7184, 0.0363], ["O", 0.9823, 0.4542, 0.0207], ["In", 0.4307, 0.4353, 0.9941], ["O", 0.4401, 0.1307, 0.8388], ["La", 0.1652, 0.5706, 0.9666], ["O", 0.5371, 0.3127, 0.0924], ["La", 0.9693, 0.8162, 0.1999], ["In", 0.184, 0.9587, 0.3377], ["O", 0.3551, 0.5535, 0.8721], ["In", 0.2996, 0.536, 0.6979], ["La", 0.0483, 0.3925, 0.6101], ["O", 0.3893, 0.8654, 0.8429], ["O", 0.7788, 0.3611, 0.8902], ["La", 0.2468, 0.4138, 0.3538], ["O", 0.6116, 0.1889, 0.5847], ["La", 0.9573, 0.493, 0.2289], ["In", 0.9959, 0.9007, 0.8472], ["O", 0.4304, 0.8613, 0.1216], ["O", 0.3701, 0.0167, 0.6222], ["La", 0.2621, 0.936, 0.0237], ["In", 0.4347, 0.9395, 0.4677], ["In", 0.2332, 0.1346, 0.5456], ["O", 0.2407, 0.2415, 0.693], ["La", 0.5311, 0.9776, 0.7625], ["O", 0.9411, 0.4081, 0.4111], ["In", 0.8193, 0.534, 0.4935], ["In", 0.9433, 0.2935, 0.9419], ["O", 0.0987, 0.7458, 0.8599], ["In", 0.8027, 0.5047, 0.0016], ["O", 0.8123, 0.8585, 0.447], ["O", 0.9576, 0.8992, 0.0292], ["In", 0.5913, 0.92, 0.1556], ["O", 0.2911, 0.1146, 0.1277], ["O", 0.5421, 0.9863, 0.3284], ["O", 0.1408, 0.2682, 0.4702], ["O", 0.1379, 0.5981, 0.2849], ["La", 0.2383, 0.8693, 0.7082], ["La", 0.7125, 0.0352, 0.4348], ["O", 0.8121, 0.8653, 0.8308], ["O", 0.8609, 0.6347, 0.3424], ["O", 0.6152, 0.0961, 0.0952], ["O", 0.761, 0.8908, 0.211], ["O", 0.6795, 0.1072, 0.8441], ["La", 0.8111, 0.1807, 0.7051], ["O", 0.2114, 0.4895, 0.5387], ["O", 0.3099, 0.6989, 0.6209], ["La", 0.4419, 0.2689, 0.6889], ["In", 0.1881, 0.2552, 0.1011], ["O", 0.109, 0.0348, 0.6233], ["O", 0.791, 0.3889, 0.6186], ["O", 0.3081, 0.8272, 0.4073], ["O", 0.312, 0.0738, 0.3946], ["O", 0.9847, 0.2787, 0.7578], ["O", 0.0603, 0.8391, 0.4072], ["O", 0.5694, 0.6942, 0.3254], ["O", 0.8251, 0.0062, 0.6095], ["O", 0.3843, 0.5653, 0.3653], ["La", 0.7995, 0.0207, 0.9907], ["O", 0.6523, 0.2216, 0.3168], ["In", 0.7311, 0.7526, 0.328], ["In", 0.5637, 0.2023, 0.9459], ["O", 0.2705, 0.4104, 0.0724], ["In", 0.7731, 0.7407, 0.9512], ["O", 0.417, 0.3304, 0.3207], ["In", 0.1097, 0.1466, 0.7904], ["O", 0.8435, 0.6152, 0.8218], ["O", 0.7557, 0.4353, 0.1656], ["O", 0.5789, 0.8841, 0.5715], ["La", 0.7794, 0.8048, 0.6404], ["O", 0.1629, 0.9847, 0.8542], ["O", 0.1671, 0.8706, 0.1876], ["La", 0.4518, 0.1592, 0.2446], ["O", 0.6361, 0.8563, 0.9866], ["O", 0.4606, 0.5747, 0.1094], ["O", 0.0283, 0.0548, 0.3656], ["O", 0.9347, 0.0751, 0.8406], ["La", 0.4684, 0.7147, 0.9597], ["O", 0.1056, 0.2221, 0.954], ["O", 0.5222, 0.3571, 0.8549], ["In", 0.7161, 0.2597, 0.1558], ["O", 0.129, 0.5174, 0.7675], ["O", 0.0012, 0.8238, 0.6637], ["In", 0.9937, 0.2304, 0.3711], ["O", 0.8584, 0.1975, 0.0753], ["O", 0.8662, 0.6633, 0.086], ["O", 0.8446, 0.1901, 0.4669], ["La", 0.6743, 0.4882, 0.7572], ["O", 0.0837, 0.3149, 0.2342], ["O", 0.4643, 0.474, 0.6445], ["La", 0.333, 0.7096, 0.2288], ["O", 0.6572, 0.4709, 0.4276]]}, "structure_after_r2scan": {"lattice_angstrom": [[11.118, 0.048, 0.164], [0.048, 12.053, 0.357], [0.164, 0.357, 11.706]], "sites_fractional": [["In", 0.6939, 0.308, 0.4742], ["O", 0.6202, 0.5605, 0.9368], ["O", 0.69, 0.6179, 0.6014], ["La", 0.146, 0.6632, 0.4581], ["In", 0.9651, 0.9219, 0.5293], ["La", 0.5563, 0.493, 0.2541], ["La", 0.4881, 0.6355, 0.5134], ["In", 0.9967, 0.6426, 0.7423], ["O", 0.981, 0.5872, 0.5787], ["O", 0.2692, 0.7475, 0.0303], ["O", 0.9947, 0.4561, 0.0222], ["In", 0.4572, 0.4589, 0.9864], ["O", 0.4195, 0.1165, 0.8538], ["La", 0.1758, 0.5897, 0.9738], ["O", 0.5434, 0.3194, 0.0972], ["La", 0.9927, 0.7974, 0.1862], ["In", 0.1688, 0.9587, 0.3407], ["O", 0.3643, 0.5826, 0.8655], ["In", 0.2924, 0.5349, 0.7081], ["La", 0.0467, 0.3833, 0.617], ["O", 0.4104, 0.8791, 0.8465], ["O", 0.7872, 0.3792, 0.8989], ["La", 0.2493, 0.4106, 0.3643], ["O", 0.6015, 0.2149, 0.6068], ["La", 0.96, 0.4979, 0.2229], ["In", 0.0101, 0.8905, 0.8261], ["O", 0.4332, 0.8841, 0.1232], ["O", 0.3878, 0.0234, 0.6093], ["La", 0.2899, 0.9705, 0.0091], ["In", 0.4346, 0.9308, 0.4615], ["In", 0.2319, 0.1129, 0.5482], ["O", 0.2244, 0.2166, 0.691], ["La", 0.5462, 0.9994, 0.756], ["O", 0.9731, 0.4182, 0.4121], ["In", 0.8241, 0.5331, 0.4944], ["In", 0.9554, 0.3115, 0.944], ["O", 0.1174, 0.7413, 0.8259], ["In", 0.8041, 0.5202, 0.9939], ["O", 0.7938, 0.8494, 0.4626], ["O", 0.9278, 0.8742, 0.9905], ["In", 0.6013, 0.9203, 0.1726], ["O", 0.3477, 0.1523, 0.0958], ["O", 0.5634, 0.9886, 0.3399], ["O", 0.1488, 0.2549, 0.4776], ["O", 0.1226, 0.6335, 0.2455], ["La", 0.2754, 0.851, 0.7058], ["La", 0.7663, 0.043, 0.391], ["O", 0.6816, 0.857, 0.8386], ["O", 0.8654, 0.6356, 0.3405], ["O", 0.6177, 0.0908, 0.1027], ["O", 0.7887, 0.9053, 0.2248], ["O", 0.6768, 0.1241, 0.857], ["La", 0.8082, 0.1732, 0.693], ["O", 0.22, 0.4707, 0.5508], ["O", 0.2876, 0.6856, 0.6093], ["La", 0.4248, 0.2733, 0.6989], ["In", 0.2085, 0.2698, 0.0898], ["O", 0.1301, 0.9717, 0.5921], ["O", 0.8, 0.3876, 0.6178], ["O", 0.3027, 0.8298, 0.3976], ["O", 0.3059, 0.0685, 0.3837], ["O", 0.9799, 0.2663, 0.7718], ["O", 0.0474, 0.8272, 0.3978], ["O", 0.5673, 0.699, 0.3267], ["O", 0.7994, 0.0077, 0.5968], ["O", 0.3577, 0.5769, 0.3672], ["La", 0.8071, 0.0432, 0.9911], ["O", 0.671, 0.223, 0.3142], ["In", 0.7369, 0.7581, 0.3317], ["In", 0.5234, 0.193, 0.9698], ["O", 0.2788, 0.4209, 0.043], ["In", 0.7894, 0.7612, 0.9606], ["O", 0.4286, 0.3382, 0.3304], ["In", 0.108, 0.1377, 0.8107], ["O", 0.8332, 0.6376, 0.8362], ["O", 0.7575, 0.446, 0.1643], ["O", 0.522, 0.8249, 0.5868], ["La", 0.731, 0.7951, 0.6524], ["O", 0.1721, 0.9758, 0.8416], ["O", 0.1588, 0.9142, 0.173], ["La", 0.4638, 0.1667, 0.2605], ["O", 0.6499, 0.7855, 0.0745], ["O", 0.4444, 0.5848, 0.1155], ["O", 0.0025, 0.0543, 0.374], ["O", 0.9334, 0.052, 0.819], ["La", 0.4876, 0.7292, 0.9602], ["O", 0.1052, 0.2005, 0.9722], ["O", 0.5046, 0.3431, 0.8608], ["In", 0.7201, 0.2788, 0.144], ["O", 0.118, 0.506, 0.7813], ["O", 0.9452, 0.8137, 0.6805], ["In", 0.0055, 0.2336, 0.3726], ["O", 0.8651, 0.2027, 0.0739], ["O", 0.8898, 0.6545, 0.0809], ["O", 0.8505, 0.2072, 0.476], ["La", 0.6641, 0.4717, 0.7576], ["O", 0.1042, 0.3137, 0.2329], ["O", 0.4627, 0.4711, 0.6544], ["La", 0.3346, 0.7268, 0.2198], ["O", 0.6606, 0.4708, 0.4245]]}, "run_times": ["r²SCAN and HSE06 on the channel's crystal in our DFT code (4 atoms): 11 s on 16 vCPUs (Intel Xeon).", "melt, quench and vibrations of the glass with PET-MAD, 6 runs (100 atoms): 862 to 1,964 s each on 4 vCPUs (AMD EPYC, Intel Xeon).", "r²SCAN relaxation of the glass in our DFT code, 6 runs (100 atoms): 172 to 938 s each on 16 vCPUs (AMD EPYC, Intel Xeon).", "levels of the glass in our DFT code, once with HSE06 and twice with dielectric-dependent PBE0, 6 runs (100 atoms): 306 to 519 s each on 16 vCPUs (AMD EPYC, Intel Xeon).", "melt and quench of the insulator on the channel with PET-MAD, 10 runs (282 atoms): 583 to 1,349 s each on 16 vCPUs (AMD EPYC, Intel Xeon).", "r²SCAN relaxation of the stack in our DFT code, 10 runs (372 atoms): 438 to 1,055 s each on 16 vCPUs (AMD EPYC, Intel Xeon)."]}